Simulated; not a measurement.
{"formula": "YPdP", "space_group": "P6_3/mmc", "property": "orbital make-up of the electronic states", "method": {"name": "r²SCAN, with Löwdin's projections of the states", "program": "our DFT code", "known_error": "In our tests on 61 crystals, our DFT code and VASP agreed within 0.05 eV on a centre and 1 point on a share nine times in ten, but another choice of orbitals often changes a share by 10 to 60% of itself, and typically moves a centre by 0.1 eV, or by 0.3 for an early metal's d and 0.7 for a metal's p."}, "notes": ["Our DFT code projects the states on free atoms' orbitals, made orthogonal by Löwdin's method, and our own script averages over energy, so counts and shares are approximate.", "A shell's centre is the mean energy of the middle 80% of its filled states, over all its element's atoms, and its marks are the means around their 10% and 90% points. Its count includes its share of the bonds, so a formally empty shell has one too.", "Energies are from the Fermi level, and states are counted down to −12 eV, or −17 for Y 4d and P 3p. A shell may have gaps between its marks, so its centre is a mean and needn't be a level. Weight in a distant band can pull a mark far out, and the centre too.", "Densities of states are of both spins, and are converged to about 5%, except beside narrow peaks and in dips. Those at the Fermi level are averaged over about 0.1 eV, so beside a steep edge they take in its tail.", "The rest of the states lies in shells that aren't named, such as most elements' outer s, or in no orbital, as between the atoms. Most metals' empty p shells aren't projected on, so their neighbours' counts and shares take in part of that weight.", "The d shell of Y is wide enough to take in part of the neighbours' states, so its weight in the filled states and at the Fermi level can be too high."], "caution": "The crystal's structure or ground state is in some doubt; see the notes after the results.", "values": {"filled_shells": {"Y 4d": {"electrons_per_atom": 2.0, "centre_eV": -3.39, "lower_mark_eV": null, "upper_mark_eV": -1.0}, "Pd 4d": {"electrons_per_atom": 9.3, "centre_eV": -4.1, "lower_mark_eV": -5.8, "upper_mark_eV": -2.1}, "P 3p": {"electrons_per_atom": 3.9, "centre_eV": -3.97, "lower_mark_eV": -6.2, "upper_mark_eV": -1.4}}, "states_at_the_fermi_level_per_eV_per_atom": 0.33, "mean_states_per_eV_per_atom_in_ranges_from_the_fermi_level": {"−1.5 to 0 eV": 0.33, "−0.3 to 0 eV": 0.16, "0 to 0.3 eV": 0.5, "0 to 1.5 eV": 0.42}, "shares_at_the_fermi_level_percent": {"Y 4d": 65, "P 3p": 10, "Pd 4d": 8, "the rest": 16}, "states_at_the_fermi_level_per_eV_per_atom_of_its_element": {"Y 4d": 0.65, "Pd 4d": 0.078, "P 3p": 0.1}}, "structure": {"cell": {"a": 4.15, "c": 7.559}, "sites": [["Y", "2a", 0, 0, 0], ["Pd", "2c", "1/3", "2/3", 0.25], ["P", "2d", "1/3", "2/3", 0.75]], "relaxed_in": "r²SCAN", "starting_structure": "a calculated one from the Alexandria database"}, "ground_state": {"method": "r²SCAN", "program": "our DFT code", "energy_above_hull_meV_per_atom": 6, "magnetic_order": "none"}, "notes_on_the_results": {"notes": ["Part of Y 4d lies far down, among the s bands, which pull its lower mark down to −8.7 eV, so that isn't given as a value.", "Within 1.5 eV of the Fermi level the density of states, per eV and atom and averaged over about 0.1 eV, is highest (1.07) at −1.45 eV. Within 1.5 eV of the Fermi level it is lowest (0.095) at −0.25 eV.", "The remaining notes are on the crystal's structure and ground state.", "The crystal lies 6 meV per atom above another structure of this formula, one built by analogy with a form of YNiP, in space group P6_3/mmc too but with its atoms arranged differently."]}, "run_times": {"this_property": ["Our DFT code, r²SCAN single point with density of states (6 atoms, 500 k-points, 2,916-point k-mesh for the density of states): 21 s on 4 vCPUs (AMD EPYC)."]}}